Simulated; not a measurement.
{"formula": "CoAsS", "space_group": "Pmn2_1", "property": "piezoelectric response", "method": {"name": "r²SCAN, from the Berry phases and stresses of strained cells, the Born charges and the vibrations at Γ, at 0 K", "program": "dft", "known_error": "In our tests of r²SCAN on three crystals like wurtzite, d₃₃ was 2 to 20% from the measured one, and a soft crystal's coefficients, or those whose electrons' and atoms' parts largely cancel, can be much further off."}, "notes": ["The coefficients are the independent ones of one domain, in Voigt's notation, with x along a and y in the plane of a and b. e is for a held strain, and d for a free crystal."], "caution": "Some of these results are doubtful; see the notes after them.", "structure": {"cell": {"a": 3.467, "b": 4.585, "c": 5.546}, "sites": [["Co", "2a", 0, 0.2388, 0], ["As", "2a", 0, 0.4585, 0.3758], ["S", "2a", 0, 0.0512, 0.6258]], "relaxed_in": "r²SCAN", "starting_structure": "a measured one from the Crystallography Open Database"}, "values": {"largest_longitudinal_e_C_per_m2": null, "largest_longitudinal_d_pC_per_N": null, "largest_shear_d_pC_per_N": null, "size_of_hydrostatic_d_pC_per_N": null, "largest_longitudinal_g_mV_m_per_N": null, "largest_thickness_coupling_k2_percent": null, "largest_shear_thickness_coupling_k2_percent": null, "largest_clamped_film_e31f_C_per_m2": null, "largest_harvesting_figure_GPa": null, "e_C_per_m2": null, "d_pC_per_N": null}, "ground_state": {"method": "r²SCAN", "program": "dft", "energy_above_hull_meV_per_atom": 0, "magnetic_order": "none"}, "notes_on_the_results": {"notes": ["The numbers that follow are only as calculated, and are too unsure to count as results. In r²SCAN the gap is only 0.09 eV, which is too small for us to rely on the response to a field.", "Piezoelectric stress coefficients, with x along a and y in the plane of a and b: e₁₅ = −0.05, e₂₄ = −0.22, e₃₁ = 0.30, e₃₂ = −0.27 and e₃₃ = −0.30 C/m². Strain coefficients, for a free crystal, as calculated but too unsure to count: d₁₅ = −0.6, d₂₄ = −1.7, d₃₁ = 1.9, d₃₂ = −1.5 and d₃₃ = −0.9 pC/N.", "Elastic constants, with the atoms free and no field: C₁₁ = 261, C₁₂ = 99.5, C₁₃ = 45.6, C₂₂ = 267, C₂₃ = 56.1, C₃₃ = 347, C₄₄ = 132, C₅₅ = 83.9 and C₆₆ = 126 GPa.", "The longitudinal e is largest in size along (x, y, z) = (0.00, 0.65, 0.76), at −0.36 C/m². Of that, −0.41 comes from the electrons with the atoms held, and +0.05 from the atoms' shifts.", "A plate's most nearly longitudinal thickness vibration has a coupling k² of up to 0.2%, with the plate's normal along (x, y, z) = (0.00, 0.71, 0.70). Along it, the static permittivity with the cell held is 23.0, and the stiffness against stretching is 312 GPa. A shear thickness vibration's k² is up to 0.2%, with the normal along b. Its motion is along (x, y, z) = (0.00, 0.00, 1.00), with an e of 0.22 C/m² in size and a stiffness at zero field of 132 GPa. The static permittivity along that normal is 22.8.", "In a film that its substrate holds in the plane, the transverse coefficient e₃₁,f, which is the charge on its faces for a stretch in the plane, is up to 0.34 C/m² in size, with the film's normal along (x, y, z) = (0.00, 0.28, 0.96). With that normal, e₃₁,f is +0.34 C/m² for a stretch along (x, y, z) = (1.00, 0.00, 0.00), against −0.19 for one across that. Of the +0.34, +0.14 comes from the electrons with the atoms held, and +0.20 from the atoms' shifts, to which the vibration at 287 cm⁻¹ (47% Co, 38% As and 15% S, by kinetic energy) gives +0.18. The harvesting figure e₃₁,f²/ε is up to 0.6 GPa, with the normal along (x, y, z) = (0.00, 0.28, 0.96), where the film's relative permittivity is 23.2.", "In size, the largest longitudinal d is 1.4 pC/N, along (x, y, z) = (0.00, 0.74, 0.68). The largest voltage coefficient g of a plate with electrodes on its faces, which is d over the free crystal's permittivity, both along its normal, is 7.1 mV m/N, along (x, y, z) = (0.00, 0.74, 0.67). The largest shear coefficient of any cut is 3.4 pC/N in size, with the field along c, and the shear in the plane normal to the field. The hydrostatic coefficient, which is the polarisation that an equal pressure on all sides gives, is 0.5 pC/N in size. For a field along the polar axis, in whichever sense gives the larger result, the least of the three principal strain coefficients is −1.5 pC/N.", "The remaining notes are on the crystal's structure and ground state.", "The crystal's relaxation began in space group P2_1 with 6 atoms in the primitive cell, and ended within 0.03 Å of the higher symmetry of space group Pmn2_1.", "In r²SCAN, a gap as narrow as this crystal's is often half the real one, or less."]}, "run_times": {"this_property": ["r²SCAN DFPT Γ-point phonons, permittivity and Born charges with their ground state (6 atoms, 240 k-points, further k-points of its own for the field's response): 31 s on 16 vCPUs (AMD EPYC).", "r²SCAN single point with Berry-phase polarisation, 7 runs (6 atoms, 420 k-points): 29 to 43 s each on 4 vCPUs (AMD EPYC), summing to 4.2 min.", "Together these used 25 vCPU-minutes."]}}